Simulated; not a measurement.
{"formula": "LaPuO2Te", "space_group": "I4mm", "property": "refractive index and optical absorption", "method": {"name": "r²SCAN by independent particles, moved to HSE06's gap, without excitons, local fields, phonons or spin–orbit coupling", "program": "dft", "known_error": "We have no test on magnets, and in our tests on 54 other crystals with direct gaps over 1.2 eV, it missed the refractive index measured below the gap by 3% on average."}, "notes": ["Spin–orbit coupling, which is left out, splits a partly filled f shell, and may change the gap and this spectrum markedly.", "The onsets share the error of HSE06's gap. We have no test on such magnets, and in our tests on four magnetic dioxides of actinides HSE06 missed the measured gap by 0.3 eV on average.", "Coordinates of k are in the reciprocal axes of the conventional cell.", "The remaining notes are on the crystal's structure and ground state.", "A partly filled 5f shell has several states in r²SCAN, and a calculation can end in one that is up to 0.1 eV per atom above the lowest, with another gap and another ranking of the magnetic orders.", "r²SCAN puts the filled 5f levels of plutonium too high and the empty ones too low, so the real gap may be much wider than r²SCAN's, as it was by 1.5 to 2 eV in our tests of three dioxides.", "r²SCAN can choose the wrong magnetic order, or give one to a crystal that really has none."], "caution": "Some of these results are doubtful; see the notes after them.", "structure": {"cell": {"a": 4.069, "c": 12.991}, "sites": [["La", "2a", 0, 0, 0], ["Pu", "2a", 0, 0, 0.3154], ["O", "4b", 0, 0.5, 0.4043], ["Te", "2a", 0, 0, 0.6599]], "relaxed_in": "r²SCAN", "starting_structure": "a calculated one from the Alexandria database"}, "values": {"refractive_index_at_long_wavelengths": 2.45, "electronic_permittivity": 5.98, "refractive_index_at_589_nm": 2.65, "refractive_index_at_589_nm_by_polarisation": {"across c": 2.72, "along c": 2.51}, "birefringence_at_long_wavelengths": 0.142, "birefringence_at_589_nm": 0.216, "abbe_number": null, "onset_of_direct_absorption_at_1_per_μm_eV": 2.39, "onset_above_band_gap_eV": 0.07, "onset_of_direct_absorption_at_10_per_μm_eV": 2.56, "direct_absorption_at_589_nm_per_μm": 0, "efficiency_of_an_ideal_solar_cell_0.5_μm_thick_by_direct_absorption_percent": 14.1}, "ground_state": {"method": "r²SCAN", "program": "dft", "energy_above_hull_meV_per_atom": 3, "magnetic_order": "ferromagnetic", "kind_of_order_is_decided_in_this_method": false}, "notes_on_the_results": {"notes": ["Every transition is moved up by 1.90 eV, which makes the least direct gap 2.39 eV, as in HSE06. The band gap in HSE06 is 2.33 eV, and without phonons nothing is absorbed between the two.", "The transition across r²SCAN's least direct gap, at a point near k = (0.13, 0, 0.8), is weak: its Kane energy 2|p|²/m is 0.01 eV, as a mean over polarisations. The first transition at that point whose mean Kane energy is 1 eV or more lies 2.34 eV higher.", "The polarisations' onsets lie close together: their spread, from where one reaches 1 per μm to where all do, is 0.01 eV.", "Up to 9 eV, the mean ε₂, smoothed by 0.1 eV, has 5 peaks, of which the lowest in energy and the most prominent are 2.1 at 2.7 eV, 2.8 at 3.9 eV, 4.7 at 5.0 eV and 8.9 at 6.8 eV.", "The mean index rises by 0.3183 from 656 to 486 nm, for an Abbe number of 5.2, which doesn't count, since the crystal absorbs at or near those wavelengths.", "Sunlight (AM1.5G) offers 8.6 mA/cm² above the band gap of 2.33 eV, of which a film 500 nm thick on a mirror, with no reflection at its front, absorbs 7.6 by direct transitions. With only the radiative loss of a perfect absorber with that gap, a film's efficiency would be 14.1%. That is as uncertain as the absorption near the edge.", "The shift exceeds the gap that it corrects, so the strength of the absorption near the edge is uncertain. Where that absorption is strong, the index is uncertain too, even at long wavelengths. In a magnet one shift for all transitions is crude, and those within an ion's own shell, which colour many such crystals, are missing. Its magnetic order, with its orbitals, has less symmetry than the given structure, and so adds to any difference between polarisations. Domains, or warmth, would average that part out. With Pu, spin–orbit coupling could lower the edge by anything from almost nothing to about 1.2 eV, and no value from this spectrum is corrected for that. If p, d or f levels of Pu and Te form a band edge, spin–orbit coupling mixes them, which can brighten a weak or forbidden transition, though not one that parity forbids. r²SCAN misplaces the f levels of La and Pu, so the transitions from or to them are unreliable.", "The order of its spins splits polarisations that the given structure makes alike, so the spread of the onsets is unsure, and the birefringence may owe something to that order.", "The remaining notes are on the crystal's structure and ground state.", "The ground state's moments on plutonium are the spins alone, without the orbital moments that spin–orbit coupling brings. The real moments on plutonium, and their order, may be quite different, or they may vanish.", "A distortion to a lower symmetry strains the crystal by up to 0.7% and shifts atoms by up to 0.07 Å, which is averaged out in the structure that is given."]}, "run_times": {"this_property": ["HSE06 single point with band energies, 2 runs (5 atoms, 64 k-points, bands at 6 k-points, spin-polarised): 3.1 to 4.7 min each on 16 vCPUs (Intel Xeon).", "PBEsol+U single point, 2 runs (5 atoms, 36 k-points, spin-polarised): 6 to 29 s each on 4 vCPUs (Intel Xeon).", "PBEsol+U search for the lowest filling of the orbitals (5 atoms, 36 k-points, spin-polarised, light settings): 54 s on 4 vCPUs (Intel Xeon).", "r²SCAN single point with independent-particle optics, 2 runs (5 atoms, 405 k-points, spin-polarised): 2.7 min (1 k-point for the optics, 31 empty bands) and 11 min (46 empty bands, k·p interpolation between the k-points) on 4 vCPUs (Intel Xeon).", "Together these used 3.1 vCPU-hours."]}}